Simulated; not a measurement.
{"formula": "NaCaAlF6", "space_group": "P321", "property": "surface energy and band edges", "of": {"face": "(1 1 -2 1)", "terminations": ["F, with F at 0.50 Å, F at 0.75 Å, AlF3 (out of AlF4) at 1.08 Å and NaF at 1.35 Å beneath it as cut", "F (out of AlF4), with F at 0.97 Å and F at 1.43 Å beneath it as cut"]}, "method": {"name": "r²SCAN on a slab", "program": "dft"}, "notes": ["The cut isn't flat, but goes round some atoms.", "The cut breaks 5.8 Na–F (2.18 to 2.31 Å), 4.8 Al–F (1.81 Å) and 2.9 Ca–F (2.28 to 2.31 Å) bonds per nm², for the two new faces together.", "The slab's two sides differ, so its energy and stress are their means, and any pair of numbers is in the order of the terminations.", "The slab is bare and stoichiometric. A learned potential (PET-OMat) chose its cut.", "The remaining notes are on the crystal's structure and ground state.", "The gap of a halide in r²SCAN is typically 25 to 35% too narrow, by our tests."], "caution": "Some of these results are doubtful; see the notes after them.", "structure": {"cell": {"a": 8.913, "c": 5.055}, "sites": [["Na", "3e", 0.2877, 0, 0], ["Ca", "3f", 0.6284, 0, 0.5], ["Al", "1b", 0, 0, 0.5], ["Al", "2d", "1/3", "2/3", -0.0004], ["F", "6g", 0.0852, 0.8913, 0.2992], ["F", "6g", 0.1428, 0.5542, 0.2076], ["F", "6g", 0.2248, 0.7492, 0.7919]], "relaxed_in": "r²SCAN", "starting_structure": "a measured one from the Crystallography Open Database", "slab": {"atoms": 162, "thickness_A": 20.1, "surface_cell": {"a": 10.25, "b": 10.25, "gamma": 97.8}}}, "values": {"mean_surface_energy_J_per_m2": null, "ionisation_energy_eV": null, "electron_affinity_eV": null}, "ground_state": {"method": "r²SCAN", "program": "dft", "energy_above_hull_meV_per_atom": 0, "magnetic_order": "none"}, "notes_on_the_results": {"notes": ["As cut, the slab has an electric field inside, from a polar cut or from charge that passes between its sides, and it wasn't relaxed. Another termination of this face needn't have one. Such a field tilts a slab's levels, and makes its energy depend on its thickness. So its figures are unreliable, and none is given as a value."], "on_the_method": {"known_error": "None applies, since it gives no value."}}, "run_times": {"this_property": ["The learned potential PET-OMat, first guess at the structure, which DFT may not use (27 atoms): 7 s on 4 vCPUs (AMD EPYC).", "The learned potential PET-OMat, screening and relaxations of candidate slabs, 5 runs: from 2.5 min (at most 128 atoms, 1 face) to 8.6 min (at most 200 atoms, 5 faces) on 16 vCPUs (AMD EPYC), summing to 27 min.", "r²SCAN single point, 19 runs: from 11 s (54 atoms, 6 k-points, cell with vacuum) to 16 min (162 atoms, 36 k-points, cell with vacuum) on 16 vCPUs (AMD EPYC), summing to 60 min.", "r²SCAN single point, 5 runs: from 14 s (27 atoms, 32 k-points) to 74 s (81 atoms, 8 k-points, cell with vacuum) on 4 vCPUs, summing to 2.7 min.", "r²SCAN relaxation in a fixed cell, 5 runs (8 k-points, cell with vacuum): from 30 s (54 atoms, 5 steps) to 2.8 min (135 atoms, 11 steps) on 16 vCPUs (AMD EPYC), summing to 5.1 min.", "r²SCAN relaxation in a fixed cell (81 atoms, 8 k-points, cell with vacuum, 5 steps): 5 s on one H100 GPU.", "r²SCAN single point with band energies, 3 runs (cell with vacuum): from 65 s (81 atoms, 12 k-points, bands at 22 k-points) to 2.6 min (135 atoms, 8 k-points, bands at 22 k-points) on 16 vCPUs (AMD EPYC), summing to 5.8 min.", "r²SCAN single point with band energies, 2 runs (27 atoms, bands at 1 k-point): 12 s (18 k-points) and 16 s (36 k-points) on 4 vCPUs (AMD EPYC).", "HSE06 single point with band energies (27 atoms, 18 k-points, bands at 1 k-point): 24 s on 16 vCPUs (AMD EPYC).", "HSE06 single point, 2 runs (54 atoms, 6 k-points, cell with vacuum): 65 to 71 s each on 16 vCPUs (AMD EPYC).", "Together these used 27 vCPU-hours and 5 s of an H100.", "These runs were for 7 cuts of its faces together."]}}